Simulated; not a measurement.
{"formula": "Li2NiMn2TiO8", "space_group": "C2/m", "property": "magnetic ordering temperature, exchange couplings and magnons", "method": {"name": "r²SCAN linear response, with a classical Monte Carlo", "program": "The DFT code and UppASD 6.0.2"}, "notes": ["The spins are turned slightly, with all the electrons free to relax, and the energy is mapped on E = −Σ J e·e over pairs of unit vectors, so a positive J favours parallel spins.", "The magnons are from linear spin-wave theory without anisotropy.", "The response leaves out the U with which the crystal was relaxed.", "The Curie–Weiss temperature is much rougher than an ordering temperature, and can have the wrong sign where couplings compete.", "A coupling's neighbours are the number of such pairs that an atom of its first site has, on average.", "The remaining notes are on the crystal's structure and ground state.", "In our tests on oxides, the gap in r²SCAN with a U missed measured ones by 0.5 eV on average, and was about as often too wide as too narrow.", "r²SCAN+U can choose the wrong magnetic order, or give one to a crystal that really has none."], "caution": "The crystal's structure or ground state is in some doubt; see the notes after the results.", "structure": {"cell": {"a": 10.097, "b": 5.753, "c": 5.873, "beta": 124.74}, "sites": [["Li", "4i", 0.3843, 0, 0.1415], ["Ni", "2a", 0, 0, 0], ["Mn", "4f", 0.25, 0.25, 0.5], ["Ti", "2c", 0, 0, 0.5], ["O", "4i", 0.2411, 0, 0.7135], ["O", "4i", 0.2457, 0, 0.2831], ["O", "8j", 0.0217, 0.2329, 0.2833]], "relaxed_in": "r²SCAN+U (U = 2.4 eV on Ni, 1.7 eV on Mn and 1.4 eV on Ti)", "starting_structure": "a calculated one from the Materials Project"}, "values": {"neel_temperature_K": 70, "mean_field_temperature_K": 149, "curie_weiss_temperature_K": -74, "model_keeps_the_order": true, "magnon_bandwidth_meV": 41, "fastest_magnon_speed_km_per_s": 3.1, "slowest_magnon_speed_km_per_s": 1.2, "mean_spins_with_what_they_induce_μB": {"Ni": 1.94, "Mn": 2.97}, "chief_couplings": [{"pair": "Mn–Mn", "distance_Å": 2.88, "neighbours": 2, "spins": "parallel", "J_meV": 7.5}, {"pair": "Mn–Mn", "distance_Å": 5.75, "neighbours": 2, "spins": "parallel", "J_meV": -1.6}, {"pair": "Mn–Mn", "distance_Å": 5.81, "neighbours": 2, "spins": "opposed", "J_meV": -1.0}, {"pair": "Mn–Mn", "distance_Å": 5.81, "neighbours": 2, "spins": "opposed", "J_meV": -0.1}, {"pair": "Ni–Mn", "distance_Å": 2.93, "neighbours": 4, "spins": "opposed", "J_meV": -11.6}, {"pair": "Ni–Mn", "distance_Å": 5.05, "neighbours": 4, "spins": "parallel", "J_meV": -0.32}, {"pair": "Ni–Ni", "distance_Å": 5.87, "neighbours": 6, "spins": "33% opposed", "J_meV": -1.0}]}, "ground_state": {"method": "r²SCAN+U", "program": "dft", "energy_above_hull_meV_per_atom": 30, "magnetic_order": "antiferromagnetic"}, "notes_on_the_results": {"notes": ["In this calculation it is an insulator.", "All of one atom's couplings add up to: Ni +43.4, Mn +35.9 meV. In such a sum each counts as positive where it favours this order. The model fades them out between 7 and 14 Å, and each sum is of the faded ones, though the chief couplings are given whole. In the model, parallel spins lie 33 meV per spin above this order, with the structure held.", "In the model this order is stable against every small turn, so no spiral, canting or other order lies lower.", "The response is on a k-mesh of 64 points, with a smearing of 0.05 eV.", "With the same couplings, quantum spins that all had one S would have mean-field and Curie–Weiss temperatures (S + 1)/S times as large as these classical ones. But the model's moments differ in size, and if the real spins do too, no such factor holds.", "For Cr, Mn, Fe and Ni, r²SCAN's couplings are usually too strong (judging by Alaei et al., arXiv:2504.15764). Classical spins order too low, which partly hides that in the temperature.", "The remaining notes are on the crystal's structure and ground state.", "In rougher runs, whose k-points may differ, another magnetic order lies only 0.8 meV per Ni or Mn atom above the one that is given, and has a gap in r²SCAN+U that is about 0.4 eV narrower."]}, "run_times": {"this_property": ["r²SCAN single point (28 atoms, 64 k-points, spin-polarised, light settings): 11 s on 16 vCPUs (Intel Xeon).", "r²SCAN single point with exchange couplings (28 atoms, 64 k-points, spin-polarised): 5.8 min on 16 vCPUs (Intel Xeon).", "UppASD, classical Heisenberg Monte Carlo temperature scan with the model's ground state and spin waves (6 spins and 714 couplings per cell, supercells of some thousands of spins): 2.9 min on 2 vCPUs (AMD EPYC).", "Together these used 1.7 vCPU-hours."]}}